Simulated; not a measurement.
{"formula": "LaZrSbO6", "space_group": "P-31c", "property": "dielectric response", "method": {"name": "r²SCAN perturbation theory, at 0 K", "program": "dft", "known_error": "In our tests against measurements, in r²SCAN, electronic permittivities under 5, in transition metals' compounds, were typically 10% off (4 crystals), and static ones under 20 were 4% off (85, mostly measured at room temperature)."}, "notes": ["The indices and the reflectance, at normal incidence, hold well below the gap and above the vibrations, and the polarisability is by Clausius and Mossotti's relation. A single permittivity is a mean over directions, and the single index and the reflectance follow from the mean electronic permittivity. The principal indices are listed lowest first, and the birefringence is their spread.", "Tensors have x along a and y in the plane of a and b, and a Born tensor is that of the atom at its site's listed position, with a row for each direction of the field.", "The listed frequencies are harmonic, at Γ and transverse, with each degenerate set given once. Stability away from Γ wasn't calculated.", "The values leave out spin–orbit coupling.", "The remaining notes are on the crystal's structure and ground state.", "The gap in r²SCAN is typically 20 to 30% too narrow, by our tests."], "structure": {"cell": {"a": 5.422, "c": 10.268}, "sites": [["La", "2b", 0, 0, 0], ["Zr", "2c", "1/3", "2/3", 0.25], ["Sb", "2d", "2/3", "1/3", 0.25], ["O", "12i", 0.0158, 0.3753, 0.6422]], "relaxed_in": "r²SCAN", "starting_structure": "a calculated one from the Alexandria database"}, "values": {"static_permittivity": 18.1, "electronic_permittivity": 3.88, "ionic_permittivity": 14.3, "refractive_index": 1.97, "principal_refractive_indices": [1.879, 2.015, 2.015], "birefringence": 0.136, "reflectance_below_the_gap": 0.107, "electronic_polarisability_Å3_per_formula_unit": 15.3, "static_permittivity_tensor": [[18.6, 0, 0], [0, 18.6, 0], [0, 0, 17.2]], "electronic_permittivity_tensor": [[4.06, 0, 0], [0, 4.06, 0], [0, 0, 3.53]], "born_charges_e": [{"site": "La", "mean": 4.47, "tensor": [[4.23, 0.05, 0], [-0.05, 4.23, 0], [0, 0, 4.97]]}, {"site": "Zr", "mean": 4.99, "tensor": [[5.65, 0, 0], [0, 5.65, 0], [0, 0, 3.67]]}, {"site": "Sb", "mean": 4.63, "tensor": [[5.16, 0, 0], [0, 5.16, 0], [0, 0, 3.56]]}, {"site": "O", "mean": -2.35, "tensor": [[-2.8, -0.24, 0.57], [-0.18, -2.22, -0.66], [0.56, -0.72, -2.03]]}], "infrared_active_frequencies_cm-1": [97, 100, 125, 142, 177, 235, 273, 310, 415, 458, 473, 484, 547, 586], "permittivity_that_each_adds": [0.05, 2.78, 3.99, 0.38, 0.0, 0.37, 2.58, 0.28, 2.12, 0.89, 0.16, 0.38, 0.15, 0.12], "other_optical_frequencies_cm-1": [86, 118, 120, 174, 213, 280, 284, 287, 320, 327, 433, 476, 502, 518, 595, 640, 642, 657, 658, 675], "highest_polar_longitudinal_frequency_cm-1": 691}, "ground_state": {"method": "r²SCAN", "program": "dft", "energy_above_hull_meV_per_atom": 48, "magnetic_order": "none"}, "notes_on_the_results": {"notes": ["Of the 14.3 that the ions add to the mean permittivity, 3.99 comes from the vibration at 125 cm⁻¹ (kinetic energy 68% La, 13% O and 11% Sb), 2.78 from that at 100 cm⁻¹ (30% La, 30% Sb, 28% O and 12% Zr) and 2.58 from that at 273 cm⁻¹ (52% O and 46% Zr). The polar vibrations' mean frequency, weighted by what each adds and taken over inverse squares, is 151 cm⁻¹.", "The lowest optical vibration's kinetic energy is 40% Sb, 30% Zr and 30% O, and the highest one's 82% O and 12% Sb.", "The structure's symmetry forbids piezoelectricity."]}, "run_times": {"this_property": ["r²SCAN DFPT Γ-point phonons, permittivity and Born charges with their ground state (18 atoms, 48 k-points, further k-points of its own for the field's response): 52 s on 16 vCPUs (Intel Xeon)."]}}